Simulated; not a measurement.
{"formula": "C17H18BrO2P", "space_group": "P-1", "property": "spin–orbit splittings at the band edges", "method": {"name": "r²SCAN with spin–orbit coupling", "program": "dft", "known_error": "In our tests on 11 semiconductors with no atom heavier than tellurium, r²SCAN's split-off energies were typically 5% under the measured ones (in Carrier and Wei, arXiv:cond-mat/0403409), while its gaps are usually too narrow, and its spin splittings have had only one test against measurement (Sakano et al., arXiv:1205.3005)."}, "notes": ["The bands, and so the gap, were made self-consistent with spin–orbit coupling, with no atom moved.", "The crystal has an inversion, which with time reversal keeps every level twofold, so no band's spins are split.", "Coordinates of k are in the reciprocal axes of the conventional cell.", "The remaining notes are on the crystal's structure and ground state.", "In a crystal of molecules, the gap in r²SCAN+rVV10 was typically 35 to 45% narrower than by G₀W₀ in our tests."], "structure": {"cell": {"a": 8.233, "b": 8.173, "c": 11.436, "alpha": 95.92, "beta": 91.09, "gamma": 99.8}, "sites": [["C", "2i", 0.0052, 0.0669, 0.341], ["C", "2i", 0.0535, 0.9722, 0.14], ["C", "2i", 0.0816, 0.1558, 0.8606], ["C", "2i", 0.0972, 0.0846, 0.2406], ["C", "2i", 0.1304, 0.0606, 0.6598], ["C", "2i", 0.1675, 0.6554, 0.4342], ["C", "2i", 0.1742, 0.1717, 0.7605], ["C", "2i", 0.1723, 0.6324, 0.8917], ["C", "2i", 0.1874, 0.5403, 0.3397], ["C", "2i", 0.2212, 0.6337, 0.5466], ["C", "2i", 0.2594, 0.4016, 0.3581], ["C", "2i", 0.2948, 0.4971, 0.5652], ["C", "2i", 0.3134, 0.3806, 0.4713], ["C", "2i", 0.3595, 0.6837, 0.9039], ["C", "2i", 0.4111, 0.7638, 0.0293], ["C", "2i", 0.4123, 0.8132, 0.8197], ["C", "2i", 0.4504, 0.1607, 0.2408], ["H", "2i", 0.0383, 0.1539, 0.4193], ["H", "2i", 0.1178, 0.2405, 0.9397], ["H", "2i", 0.1239, 0.9872, 0.0615], ["H", "2i", 0.1108, 0.7621, 0.419], ["H", "2i", 0.1101, 0.7396, 0.9094], ["H", "2i", 0.1331, 0.5427, 0.9542], ["H", "2i", 0.1353, 0.5732, 0.8029], ["H", "2i", 0.148, 0.5576, 0.2514], ["H", "2i", 0.2033, 0.0708, 0.5821], ["H", "2i", 0.2071, 0.7243, 0.6202], ["H", "2i", 0.2812, 0.27, 0.7632], ["H", "2i", 0.3404, 0.4836, 0.6527], ["H", "2i", 0.3238, 0.8963, 0.8093], ["H", "2i", 0.3732, 0.2757, 0.4859], ["H", "2i", 0.3558, 0.6813, 0.0924], ["H", "2i", 0.3703, 0.884, 0.0468], ["H", "2i", 0.4548, 0.2163, 0.9586], ["H", "2i", 0.4575, 0.4393, 0.103], ["P", "2i", 0.2664, 0.2543, 0.2309], ["O", "2i", 0.2546, 0.3306, 0.1182], ["O", "2i", 0.424, 0.5347, 0.8775], ["Br", "2i", 0.4305, 0.9882, 0.3452]], "relaxed_in": "r²SCAN+rVV10", "starting_structure": "a measured one from the Crystallography Open Database"}, "values": {"r²SCAN_gap_without_the_coupling_eV": 3.91, "r²SCAN_gap_with_the_coupling_eV": 3.9, "valence_top_at": "zone-boundary point k = (0.5, 0, −0.5)", "conduction_bottom_at": "near k = (−0.08, 0.46, 0.08)", "valence_spin_splitting_meV": 0, "valence_spin_splitting_coefficient_α_eV_Å": 0, "conduction_spin_splitting_meV": 0, "conduction_spin_splitting_coefficient_α_eV_Å": 0}, "ground_state": {"method": "r²SCAN+rVV10", "program": "dft", "energy_above_hull_meV_per_atom": 186, "magnetic_order": "none"}, "notes_on_the_results": {"notes": ["Without the coupling, neither edge is a threefold level that lies clear of the other bands, so no split-off energy is given."]}, "run_times": {"this_property": ["r²SCAN single point, 2 runs (78 atoms): 13 s (12 k-points) and 14 s (60 k-points) on 16 vCPUs.", "r²SCAN single point with band energies, 3 runs (78 atoms, 12 k-points): from 13 s (bands at 45 k-points) to 60 s (bands at 96 k-points) on 16 vCPUs, summing to 86 s.", "r²SCAN+SOC single point with band energies (78 atoms, 12 k-points, with a search for the band edges over many further k-points): 21 s on 16 vCPUs (AMD EPYC).", "Together these used 36 vCPU-minutes."]}}